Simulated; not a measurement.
{"formula": "HIO3", "space_group": "P2_12_12_1", "property": "vacancy", "of": {"defect": "O vacancy", "site": ["O", "4a", 0.0724, 0.9748, 0.2566], "charge": 0}, "method": {"name": "r²SCAN+rVV10 supercell, relaxed in a fixed cell", "program": "dft", "known_error": "In 25 pure metals the vacancy's energy was 0.3 eV from the measured one on average and up to 1.1 eV off, and O's in twelve oxides 0.8 eV and up to 1.9; no alloy or metallic compound was checked, and of magnetic compounds only two oxides, whose O vacancies were 0.3 and 0.9 eV too high."}, "notes": ["It is in a supercell of 80 atoms that repeats every 10.9 Å.", "In the compound the chemical potential of O is at most its element's, and wherever it is lower, the vacancy costs less by as much.", "Only the neutral defect was calculated, though in a crystal with a gap a charged one may cost less.", "An element's sites are numbered in the order in which the structure lists them.", "The values leave out spin–orbit coupling.", "The remaining notes are on the crystal's structure and ground state.", "The gap in r²SCAN+rVV10 is typically 20 to 30% too narrow, by our tests.", "With spin–orbit coupling a gap in r²SCAN+rVV10 is usually too narrow, so it needn't be nearer the real one than the gap without."], "structure": {"cell": {"a": 5.449, "b": 5.782, "c": 7.587}, "sites": [["H", "4a", 0.2411, 0.1755, 0.3678], ["I", "4a", 0.2102, 0.5916, 0.338], ["O", "4a", 0.0724, 0.9748, 0.2566], ["O", "4a", 0.1, 0.6657, 0.5538], ["O", "4a", 0.16, 0.6968, 0.9203]], "relaxed_in": "r²SCAN+rVV10", "starting_structure": "a measured one, of the deuterated compound, from the Crystallography Open Database"}, "values": {"formation_energy_with_its_atom_put_in_its_element_eV": 1.51, "the_same_with_no_atom_moved_eV": 2.02, "element_as": "O₂ molecules", "change_of_net_moment_muB": 0.0}, "ground_state": {"method": "r²SCAN+rVV10", "program": "dft", "energy_above_hull_meV_per_atom": 0, "magnetic_order": "none"}, "notes_on_the_results": {"notes": ["Of the sites that DFT relaxed, the cheapest is O1.", "Relaxing moves the nearest atoms: 1 H by 0.56 Å outwards; 1 I by 0.16 Å inwards. That counts only the distance from the site, and the whole move is up to 0.96 Å. The distances that shorten by 0.4 Å or more, to under 3.6 Å, are 1 H–I from 3.82 to 3.05 Å, 1 H–O from 2.72 to 1.89 Å, 1 H–I from 3.97 to 3.45 Å, 2 H–O from 3.25 to 2.67 Å, 1 H–O from 3.93 to 3.45 Å and 1 H–H from 3.49 to 2.56 Å.", "The crystal's gap in r²SCAN+rVV10 is 3.59 eV, and the vacancy leaves 2.0 electrons in it, about 1.1 eV above the valence band.", "A learned potential (PET-OMat) gave DFT its first guesses, and found no other low minimum by pushing the atoms around this vacancy. From the undistorted crystal, DFT reached the same energy. Also relaxed: O2, 0.01 eV higher (its largest move is O's 0.24 Å and its highest filled level lies about 1.2 eV above the valence band). A further site was relaxed only with that potential, which puts O3 higher, though it can misrank them.", "The remaining notes are on the crystal's structure and ground state.", "Its volume ends 5% smaller than in the measured structure from which it began. The calculation leaves out thermal and zero-point expansion."]}, "run_times": {"this_property": ["The learned potential PET-OMat, relaxations of a supercell with a vacancy (79 atoms, 3 defect positions): 2.9 min on 16 vCPUs (AMD EPYC).", "r²SCAN+rVV10 relaxation in a fixed cell, 4 runs (8 k-points): from 31 s (80 atoms, 6 steps) to 47 s (79 atoms, 8 steps) on 16 vCPUs (AMD EPYC), summing to 2.8 min.", "r²SCAN+rVV10 single point, 10 runs (79 atoms): from 11 s (8 k-points) to 36 s (16 k-points) on 16 vCPUs (AMD EPYC), summing to 4.5 min.", "r²SCAN+rVV10 single point, 2 runs (20 atoms): 15 s (32 k-points) and 20 s (64 k-points) on 4 vCPUs (AMD EPYC).", "Together these used 2.8 vCPU-hours.", "Its runs, timed or not, include those on the perfect crystal, but not any shared ones behind its element's energy."]}}